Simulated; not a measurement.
{"formula": "VMnFe2", "space_group": "P4/mmm", "property": "plasma frequency and Fermi velocity", "method": {"name": "r²SCAN", "program": "The DFT code and BoltzTraP2 26.3.1", "known_error": "In our tests on 28 metals, its plasma frequencies missed the measured ones by 13% in the median and were mostly too high, most of all in the magnets Fe and FeSn, at 1.7 and 2.6 times the measured."}, "notes": ["BoltzTraP2 interpolated the bands from 891 irreducible k-points. The sums over the Fermi surface are at 300 K, without spin–orbit coupling. The plasma frequency is Drude's, unscreened. All electrons are taken to have one mean free path λ, which isn't calculated. Correlations that make electrons heavier are left out.", "These are the figures of the magnetic order that is given, and can change much with that order.", "The remaining notes are on the crystal's structure and ground state.", "r²SCAN puts the magnetic metals Cr, Fe and Co too low in energy beside many of their compounds, so one that has been made can seem unstable, most of all where that element is among its competing phases.", "r²SCAN can give a metal moments that are too large, or that the real one lacks, and can choose the wrong order."], "values": {"plasma_frequency_eV": 4.26, "rms_fermi_velocity_1e5_m_per_s": 3.46, "resistivity_times_mean_free_path_1e-16_ohm_m2": 10.1, "lowest_plasma_frequency_eV": 4.18, "highest_plasma_frequency_eV": 4.41, "resistivity_times_mean_free_path_along_best_axis_1e-16_ohm_m2": 9.02, "resistivity_times_mean_free_path_along_worst_axis_1e-16_ohm_m2": 10.8, "spin_polarisation_of_current_percent": 7}, "structure": {"cell": {"a": 4.018, "c": 3.026}, "sites": [["V", "1a", 0, 0, 0], ["Mn", "1c", 0.5, 0.5, 0], ["Fe", "2e", 0, 0.5, 0.5]], "relaxed_in": "r²SCAN", "starting_structure": "a calculated one from the Alexandria database"}, "ground_state": {"method": "r²SCAN", "program": "dft", "energy_above_hull_meV_per_atom": 107, "magnetic_order": "ferrimagnetic"}, "notes_on_the_results": {"notes": ["The plasma frequency is 4.18 eV in the ab plane and 4.41 along c, with a root mean square of 4.26.", "The resistivity times λ is 10.8 × 10⁻¹⁶ Ω m² in the ab plane and 9.02 along c, with a harmonic mean of 10.1.", "The mean plasma frequency is 3.12 eV for the majority spin and 2.90 eV for the minority spin, which add in squares. In these sums the two spins have 0.36 and 0.35 states per eV and atom, with root-mean-square velocities of 3.55 and 3.37 × 10⁵ m/s. With one relaxation time, the current's spin polarisation is 7%, in favour of the majority spin."]}, "run_times": {"this_property": ["r²SCAN single point with band energies, 5 runs (4 atoms, 4,312 k-points, spin-polarised): from 9 s to 16 s (both of those: bands at 320 k-points) on 16 vCPUs, summing to 59 s.", "BoltzTraP2, band interpolation and Boltzmann transport, 3 runs (4 atoms): from 8 s (13 bands, 150 irreducible k-points) to 11 s (14 bands, 891 irreducible k-points) on 4 vCPUs (AMD EPYC), summing to 27 s.", "Together these used 18 vCPU-minutes."]}}